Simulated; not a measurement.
{"step": "SiH2SiH2* → 2 SiH2*", "face": "tetragonal MoSi₂(112)", "about": "Part of a network of reactions for the thermal atomic layer deposition of MoSi2 on itself. The slab was cut from the crystal at rev-vdW-DF2's lattice (a = 3.215, c = 7.867 Å), and is 8.3 Å thick, with its lowest 57% of atoms held and Si outermost. In rev-vdW-DF2 it had the lowest surface energy of 19 endings of 9 low-index faces that aren't polar, each in its smallest cell, at chemical potentials midway between those of the film's equilibria with its two neighbouring solids. In rev-vdW-DF2's tests of this slab with Cl, CO and an adatom, a finer k-mesh than the energies' moved an energy of adsorption by up to 0.02 eV (1.8%), a wider cell (where the site was the same) by 0.03 eV (2.3%), and more held layers by 0.09 eV (7.4%), where the percentages are of those energies' mean size. Its outer atoms shift off their symmetric places, in patterns that lie within 0.02 eV a cell of one another. The film is taken to be this form of the crystal, though it may grow in another, or be amorphous.", "method": "Plane-wave PAW DFT in our DFT code. rev-vdW-DF2 made the structures and vibrations, from starts that learned potentials proposed, and r²SCAN+rVV10, optB88-vdW and RPBE are single points on those structures. optB88-vdW is close kin to rev-vdW-DF2, so their agreement shows little, and RPBE has no dispersion, so it binds large fragments too weakly. A star marks what is adsorbed. Each fragment is alone in its cell on a clean face, where a film that grows is crowded and rough. Energies are electronic, with no zero-point energy unless they say so. The slab is Mo24Si60, with its lowest 48 atoms held, in a cell of 1.24 nm² by 25 Å, with a dipole correction. Its k-mesh is 2×2 shifted for structures and 3×3 for energies, which are extrapolated from a Gaussian smearing of 0.2 eV. Each energy had a search for lower electronic states. rev-vdW-DF2's also tested for a magnet, and the other methods have spin only where it found one. Wavenumbers are with the slab held still, so by the reduced mass the stretch of a bond to one of its atoms is too low, by up to about half where that atom is much the lighter. Reactants and products are each at their lowest found, and apart, from runs that aren't among those timed here. Atoms count as bonded within 1.22 times the sum of their covalent radii plus 0.1 Å, and hollows of different stacking aren't told apart.", "search": "The learned potential PET-MAD began 18 scans and 40 guesses with the bonds half made, and refined the lowest, which it also tried at 24 other places. Another learned potential climbed from 32 copies of the lowest tops. DFT tried 4 of the lowest paths, and a lower one may exist. Moves between sites and conformers are taken to be faster than the step. One calculator jumped between all these structures, which is the likely cause of any warning on its trajectory's energy.", "known_errors": ["Against 15 barriers of small molecules on Ru, Rh, Ir and NiAl, derived from measurements (three are those of functionals that match molecular beams, one of them RPBE), the mean absolute error was 0.41 eV (46% of the mean size) in rev-vdW-DF2, 0.50 (55%) in r²SCAN+rVV10, 0.35 (39%) in optB88-vdW and 0.16 (18%) in RPBE. On average rev-vdW-DF2 put the 7 from the gas 0.56 eV (77%) too low, the 5 splittings on the surface 0.29 eV (31%) too low and the 3 recombinations 0.28 eV (22%) too high. In rev-vdW-DF2, 29 differences between them of over 0.2 eV (0.87 on average) were 58% off, and 86% had the right sign. So rev-vdW-DF2 missed our pass mark (0.2 eV and 25%, with differences under 50% off and 85% right in sign). RPBE met it. Trends between faces are barely tested. No measured case had a halogen, a precursor or a large ligand, or was on Mo or a silicide.", "A random 162 steps were searched again on PET-MAD alone, about three times as hard and from another seed. In rev-vdW-DF2 its top was over 0.1 eV lower (about 14% of a typical barrier) in 24, and that much higher in 11. Only 10 of the lower ones were converged saddles that lead to the products, and those were at most 0.5 eV lower.", "As a test of the program alone, VASP made r²SCAN+rVV10 single points on the same structures for 1099 steps of smaller fragments without spin. Its barriers differed from our DFT code's by a mean 0.004 eV (0.6% of their mean size), and by at most 0.03."], "outcome": "The top is a saddle that was converged on DFT's forces, with a negative curvature along its mode. DFT relaxations from its two sides gave the structures before and after it. Those could stop at 0.05 eV/Å, so either may be a shelf and no true minimum.", "top_above_the_reactants_eV": {"r²SCAN+rVV10": 0.97, "optB88-vdW": 1.06, "RPBE": 1.15}, "reaction_energy_eV": {"rev-vdW-DF2": -0.17, "r²SCAN+rVV10": -0.28, "optB88-vdW": -0.04, "RPBE": 0.1, "range": "0.38 eV, 258% of their mean size (0.24 eV without RPBE)", "signs": "differ, but only by RPBE's"}, "rates": {"about": "By transition-state theory, at kT/h over the highest in free energy of the top and the two sides, with no tunnelling, diffusion or count of equivalent paths. Where two fragments meet, a constant is per site, and is to be multiplied by both coverages. The adsorbate's atoms vibrate harmonically on a rigid slab, with imaginary modes and those under 50 cm⁻¹ raised to that, which understates the entropy of what is loosely bound.", "°C": [200, 300, 400], "forward": {"rev-vdW-DF2_zero_point_change_to_the_top_eV": -0.02, "rev-vdW-DF2_prefactor_over_the_top_at_300_°C_per_s": "1.4e+12", "log10_rate_constant_per_s": {"rev-vdW-DF2": [2.7, 4.4, 5.5], "r²SCAN+rVV10": [2.1, 3.8, 5.1], "optB88-vdW": [1.1, 3.0, 4.4], "RPBE": [0.1, 2.2, 3.7], "range": [2.6, 2.2, 1.8], "range_without_RPBE": [1.6, 1.4, 1.1]}}, "backward": {"rev-vdW-DF2_zero_point_change_to_the_top_eV": -0.02, "rev-vdW-DF2_prefactor_over_the_top_at_300_°C_per_s": "2.3e+12", "log10_rate_constant_per_s": {"rev-vdW-DF2": [1.1, 3.1, 4.5], "r²SCAN+rVV10": [-0.8, 1.5, 3.1], "optB88-vdW": [0.8, 2.9, 4.3], "RPBE": [1.3, 3.2, 4.6], "range": [2.1, 1.7, 1.5], "range_without_RPBE": [1.9, 1.6, 1.4]}}}, "in_rev-vdW-DF2": {"apart": {"SiH2SiH2*": "Si to 1 Si (×2)", "SiH2*": "Si to 1 Mo and 1 Si"}, "along_the_path": {"before": {"eV_against_the_top_on_the_structures_mesh": -0.09, "parting_Si1–Si4_Å": 2.41, "bonded": "Si to 1 Mo and 1 Si; Si to 1 Si"}, "top": {"eV_against_the_top_on_the_structures_mesh": 0.0, "parting_Si1–Si4_Å": 2.71, "bonded": "Si to 1 Mo and 1 Si; Si to 2 Si"}, "after": {"eV_against_the_top_on_the_structures_mesh": -0.8, "parting_Si1–Si4_Å": 3.7, "bonded": "Si to 1 Mo and 1 Si; Si to 2 Si"}}, "at_the_top": {"bonds_to_the_slab_Å": {"Si1–Si(s)": [2.44], "Si1–Mo(s)": [2.54], "Si4–Si(s)": [2.34, 2.6]}, "own_bonds_Å": {"Si1–H2": 1.5, "Si1–H3": 1.5, "Si1–Si4": 2.71, "Si4–H5": 1.5, "Si4–H6": 1.51}, "bader_charge_e": 0.05, "bader_charges_e": {"Si1": 1.29, "H2": -0.62, "H3": -0.64, "Si4": 1.27, "H5": -0.63, "H6": -0.63}, "work_function_eV": {"clean": 4.58, "with_it": 4.51}, "d_band_centre_of_the_bonded_atoms_when_clean_eV": -0.28, "largest_move_of_a_slab_atom_Å": 0.44, "wavenumbers_cm-1": "63i 73 141 233 272 294 390 441 475 539 556 614 893 906 2039 2081 2095 2132", "structure_Å": "Si1 0.00 0.00 1.37; H2 -0.68 1.14 2.06; H3 0.80 -0.72 2.41; Si4 -2.54 -0.92 1.66; H5 -2.82 -2.22 2.34; H6 -2.93 0.18 2.61; Mo(s) 0.54 0.08 -1.11; Si(s) -0.80 -1.80 -0.06; Si(s) -3.64 -0.80 -0.40"}}, "run_times": ["a search for a fragment's poses with the learned potential PET-MAD (90 atoms): 171 s on 16 vCPUs (AMD EPYC).", "a search for a step's saddles with the learned potential PET-MAD (90 atoms): 1,019 s on 16 vCPUs (AMD EPYC).", "rev-vdW-DF2 search for a saddle and its ends in our DFT code, with the learned potential PET-MAD choosing the steps, 2 runs (90 atoms): 344 to 917 s each on 16 vCPUs (AMD EPYC).", "rev-vdW-DF2 relaxation of a slab in our DFT code (84 atoms): 23 s on 16 vCPUs (AMD EPYC).", "rev-vdW-DF2 single point on a slab in our DFT code, with a search for lower electronic states, 3 runs (84 to 90 atoms): 16 to 309 s each on 16 vCPUs (AMD EPYC).", "r²SCAN+rVV10 single point on a slab in our DFT code, with a search for lower electronic states, 2 runs (84 to 90 atoms): 92 to 169 s each on 16 vCPUs (AMD EPYC).", "optB88-vdW single point on a slab in our DFT code, with a search for lower electronic states, 2 runs (84 to 90 atoms): 29 to 77 s each on 16 vCPUs (AMD EPYC).", "RPBE single point on a slab in our DFT code, with a search for lower electronic states, 2 runs (84 to 90 atoms): 41 to 58 s each on 16 vCPUs (AMD EPYC).", "searches for saddles and their ends with a learned potential, and not DFT (90 atoms): 19 s on one shared H100.", "rev-vdW-DF2 force constants of an adsorbate by finite differences in our DFT code (90 atoms): 452 s on 16 vCPUs (AMD EPYC)."]}